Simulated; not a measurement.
{"material": "amorphous Si₀.₆Ti₀.₄O₁.₂₂N₀.₅₂ on GaN", "family": "amorphous insulators on GaN and silicon carbide", "design": {"channel": "GaN", "host": "Si", "guest": "Ti", "share": 0.4, "nitrogen": 0.3}, "what": "one periodic stack of amorphous Si₀.₆Ti₀.₄O₁.₂₂N₀.₅₂ and GaN(0001), with two interfaces", "formula": "Ga120Ti18H18N146O60Si27", "method": "Quenched from the melt with the learned potential PET-MAD, and partly relaxed in r²SCAN with the channel's inner planes held. The barriers use this stack's line-up, HSE06 edges for the channel, and dielectric-dependent PBE0 edges for the vibrating glass. The channel is two mirrored halves, whose backs are capped with hydrogen and face each other across a gap.", "check_against_measurements": {"summary": "Barriers for holes were compared with 18 photoemission values from three groups, mostly of simple oxides on GaN. A change of insulator within one group's values was 0.63 eV off, against 1.03 eV for predicting no change, but among the metal oxides alone it was hardly better than predicting no change. Barriers for electrons failed the same check (1.6 eV off, no better than no change), and oxynitrides, the interface's own dipole and the other properties are unchecked.", "properties": {"barrier for holes": {"bar": "missed, with an error in a change of 0.63 eV, where 0.5 was allowed and predicting no change gives 1.03", "least_change_taken_as_resolved": "0.65 eV"}}, "failed": {"barrier for electrons": "an error in a change of 1.63 eV, against a bar of 0.50 and 1.60 for predicting no change"}}, "known_limit": "Against 12 measured cases on GaN and SiC, ten of this method's conduction edges were within about 0.8 eV, as often high as low. MgO's was about 3 eV too low, and that of an oxide of Al and Ti 1.5 eV too high. So a change in the barrier for electrons between insulators was no better than predicting none.", "caveats": ["By our own rule, a cell is partly crystallised if its cations' strongest Bragg peak is over half a perfect crystal's. Glassy ones have 0.15 to 0.4 of it, and some lie between.", "The hybrid's gaps of these glasses can miss those of real films by about 2 eV either way. Silica's is 9.9 eV against a measured 8.9 (Afanas'ev and Stesmans, 2000), and MgO's barriers on GaN are 2.3 eV for holes and 0.1 for electrons, against a measured 1.2 and 2.8 (Supardan and colleagues, 2019)."], "against_photoemission": "This very pair wasn't compared. In the check's SiO₂ on GaN, the barrier for holes is within 0.1 eV of the median of 2 series of measurements (whose values span 1.2 eV). Nitrogen moves the valence edge, and this design may miss by another amount.", "quench_ps": 13.8, "partly_crystallised": false, "strongest_bragg_peak_of_the_cations": 0.207, "barriers_ev": {"electrons": 1.072, "holes": 0.433}, "r2scan_gap_at_one_k_point_ev": 0.098, "largest_force_left_ev_angstrom": 0.048, "structure_from_learned_potential": {"lattice_angstrom": [[9.567, 5.524, 0.0], [-9.567, 5.524, 0.0], [0.0, 0.0, 46.867]], "sites_fractional": [["Ga", 0.997, 0.5017, 0.5977], ["Ga", 0.1529, 0.8281, 0.5983], ["Ga", 0.0124, 0.0127, 0.5974], ["Ga", 0.167, 0.3394, 0.5975], ["Ga", 0.3312, 0.6724, 0.5968], ["Ga", 0.3122, 0.154, 0.5998], ["Ga", 0.4939, 0.4995, 0.5974], ["Ga", 0.6689, 0.8326, 0.5966], ["Ga", 0.4963, 0.9928, 0.5966], ["Ga", 0.6604, 0.3244, 0.6007], ["Ga", 0.8228, 0.6638, 0.6018], ["Ga", 0.8304, 0.1626, 0.5987], ["N", 0.1585, 0.6659, 0.5834], ["N", 0.3285, 0.995, 0.5868], ["N", 0.1672, 0.1771, 0.5821], ["N", 0.33, 0.5053, 0.5839], ["N", 0.5023, 0.8342, 0.5834], ["N", 0.4904, 0.3242, 0.5881], ["N", 0.6621, 0.6631, 0.5844], ["N", 0.8393, 0.0019, 0.5848], ["N", 0.6624, 0.1603, 0.5849], ["N", 0.8261, 0.4971, 0.5874], ["N", 0.9889, 0.8336, 0.5855], ["N", 0.994, 0.333, 0.5859], ["Ga", 0.1655, 0.6665, 0.5425], ["Ga", 0.3325, 0.9994, 0.5434], ["Ga", 0.1668, 0.1681, 0.5417], ["Ga", 0.3329, 0.5006, 0.5427], ["Ga", 0.5004, 0.8332, 0.5422], ["Ga", 0.4987, 0.3318, 0.5444], ["Ga", 0.6668, 0.6662, 0.5431], ["Ga", 0.8348, 0.0006, 0.543], ["Ga", 0.6667, 0.1662, 0.5431], ["Ga", 0.8323, 0.5001, 0.5442], ["Ga", 0.9975, 0.8328, 0.5435], ["Ga", 0.9993, 0.3333, 0.5434], ["N", 0.0, 0.5, 0.5296], ["N", 0.1667, 0.8333, 0.5296], ["N", 0.0, 0.0, 0.5296], ["N", 0.1667, 0.3333, 0.5296], ["N", 0.3333, 0.6667, 0.5296], ["N", 0.3333, 0.1667, 0.5296], ["N", 0.5, 0.5, 0.5296], ["N", 0.6667, 0.8333, 0.5296], ["N", 0.5, 0.0, 0.5296], ["N", 0.6667, 0.3333, 0.5296], ["N", 0.8333, 0.6667, 0.5296], ["N", 0.8333, 0.1667, 0.5296], ["Ga", 0.0, 0.5, 0.4878], ["Ga", 0.1667, 0.8333, 0.4878], ["Ga", 0.0, 0.0, 0.4878], ["Ga", 0.1667, 0.3333, 0.4878], ["Ga", 0.3333, 0.6667, 0.4878], ["Ga", 0.3333, 0.1667, 0.4878], ["Ga", 0.5, 0.5, 0.4878], ["Ga", 0.6667, 0.8333, 0.4878], ["Ga", 0.5, 0.0, 0.4878], ["Ga", 0.6667, 0.3333, 0.4878], ["Ga", 0.8333, 0.6667, 0.4878], ["Ga", 0.8333, 0.1667, 0.4878], ["N", 0.1667, 0.6667, 0.4742], ["N", 0.3333, 1.0, 0.4742], ["N", 0.1667, 0.1667, 0.4742], ["N", 0.3333, 0.5, 0.4742], ["N", 0.5, 0.8333, 0.4742], ["N", 0.5, 0.3333, 0.4742], ["N", 0.6667, 0.6667, 0.4742], ["N", 0.8333, 1.0, 0.4742], ["N", 0.6667, 0.1667, 0.4742], ["N", 0.8333, 0.5, 0.4742], ["N", 0.0, 0.8333, 0.4742], ["N", 1.0, 0.3333, 0.4742], ["Ga", 0.1667, 0.6667, 0.4324], ["Ga", 0.3333, 1.0, 0.4324], ["Ga", 0.1667, 0.1667, 0.4324], ["Ga", 0.3333, 0.5, 0.4324], ["Ga", 0.5, 0.8333, 0.4324], ["Ga", 0.5, 0.3333, 0.4324], ["Ga", 0.6667, 0.6667, 0.4324], ["Ga", 0.8333, 1.0, 0.4324], ["Ga", 0.6667, 0.1667, 0.4324], ["Ga", 0.8333, 0.5, 0.4324], ["Ga", 0.0, 0.8333, 0.4324], ["Ga", 1.0, 0.3333, 0.4324], ["N", 0.0, 0.5, 0.4188], ["N", 0.1667, 0.8333, 0.4188], ["N", 0.0, 0.0, 0.4188], ["N", 0.1667, 0.3333, 0.4188], ["N", 0.3333, 0.6667, 0.4188], ["N", 0.3333, 0.1667, 0.4188], ["N", 0.5, 0.5, 0.4188], ["N", 0.6667, 0.8333, 0.4188], ["N", 0.5, 0.0, 0.4188], ["N", 0.6667, 0.3333, 0.4188], ["N", 0.8333, 0.6667, 0.4188], ["N", 0.8333, 0.1667, 0.4188], ["Ga", 0.0, 0.5, 0.377], ["Ga", 0.1667, 0.8333, 0.377], ["Ga", 0.0, 0.0, 0.377], ["Ga", 0.1667, 0.3333, 0.377], ["Ga", 0.3333, 0.6667, 0.377], ["Ga", 0.3333, 0.1667, 0.377], ["Ga", 0.5, 0.5, 0.377], ["Ga", 0.6667, 0.8333, 0.377], ["Ga", 0.5, 0.0, 0.377], ["Ga", 0.6667, 0.3333, 0.377], ["Ga", 0.8333, 0.6667, 0.377], ["Ga", 0.8333, 0.1667, 0.377], ["N", 0.1667, 0.6667, 0.3633], ["N", 0.3333, 1.0, 0.3633], ["N", 0.1667, 0.1667, 0.3633], ["N", 0.3333, 0.5, 0.3633], ["N", 0.5, 0.8333, 0.3633], ["N", 0.5, 0.3333, 0.3633], ["N", 0.6667, 0.6667, 0.3633], ["N", 0.8333, 1.0, 0.3633], ["N", 0.6667, 0.1667, 0.3633], ["N", 0.8333, 0.5, 0.3633], ["N", 0.0, 0.8333, 0.3633], ["N", 1.0, 0.3333, 0.3633], ["H", 0.3333, 1.0, 0.3416], ["H", 0.1667, 0.1667, 0.3416], ["H", 0.3333, 0.5, 0.3416], ["H", 0.5, 0.8333, 0.3416], ["H", 0.6667, 0.6667, 0.3416], ["H", 0.6667, 0.1667, 0.3416], ["H", 0.8333, 0.5, 0.3416], ["H", 0.0, 0.8333, 0.3416], ["H", 1.0, 0.3333, 0.3416], ["Ga", 0.0012, 0.4993, 0.9992], ["Ga", 0.1658, 0.832, 0.0065], ["Ga", 0.0131, 0.0057, 0.0002], ["Ga", 0.1709, 0.3373, 0.0014], ["Ga", 0.3346, 0.6725, 0.9984], ["Ga", 0.3368, 0.1722, 0.9976], ["Ga", 0.504, 0.5018, 0.0004], ["Ga", 0.675, 0.841, 0.001], ["Ga", 0.5034, 0.0028, 0.0071], ["Ga", 0.6684, 0.334, 0.999], ["Ga", 0.8317, 0.665, 0.0017], ["Ga", 0.8377, 0.168, 0.0022], ["N", 0.1677, 0.6663, 0.0138], ["N", 0.3339, 0.0016, 0.0126], ["N", 0.1728, 0.1706, 0.0145], ["N", 0.3396, 0.5101, 0.0131], ["N", 0.5044, 0.8356, 0.0129], ["N", 0.5031, 0.3332, 0.0135], ["N", 0.6677, 0.6706, 0.0138], ["N", 0.8433, 0.0033, 0.0142], ["N", 0.6677, 0.1697, 0.0147], ["N", 0.835, 0.4998, 0.013], ["N", 0.9992, 0.8311, 0.0148], ["N", 0.0035, 0.3367, 0.0139], ["Ga", 0.1666, 0.6646, 0.0562], ["Ga", 0.3332, 0.0022, 0.0567], ["Ga", 0.1675, 0.1673, 0.0557], ["Ga", 0.3345, 0.5013, 0.0553], ["Ga", 0.5004, 0.8315, 0.0562], ["Ga", 0.5004, 0.3331, 0.0552], ["Ga", 0.6662, 0.6665, 0.0558], ["Ga", 0.8352, 0.0005, 0.0559], ["Ga", 0.6685, 0.1693, 0.0567], ["Ga", 0.8336, 0.4996, 0.0554], ["Ga", 0.9982, 0.8331, 0.0568], ["Ga", 0.0011, 0.3342, 0.0557], ["N", 0.0, 0.5, 0.0691], ["N", 0.1667, 0.8333, 0.0691], ["N", 0.0, 0.0, 0.0691], ["N", 0.1667, 0.3333, 0.0691], ["N", 0.3333, 0.6667, 0.0691], ["N", 0.3333, 0.1667, 0.0691], ["N", 0.5, 0.5, 0.0691], ["N", 0.6667, 0.8333, 0.0691], ["N", 0.5, 0.0, 0.0691], ["N", 0.6667, 0.3333, 0.0691], ["N", 0.8333, 0.6667, 0.0691], ["N", 0.8333, 0.1667, 0.0691], ["Ga", 0.0, 0.5, 0.1108], ["Ga", 0.1667, 0.8333, 0.1108], ["Ga", 0.0, 0.0, 0.1108], ["Ga", 0.1667, 0.3333, 0.1108], ["Ga", 0.3333, 0.6667, 0.1108], ["Ga", 0.3333, 0.1667, 0.1108], ["Ga", 0.5, 0.5, 0.1108], ["Ga", 0.6667, 0.8333, 0.1108], ["Ga", 0.5, 0.0, 0.1108], ["Ga", 0.6667, 0.3333, 0.1108], ["Ga", 0.8333, 0.6667, 0.1108], ["Ga", 0.8333, 0.1667, 0.1108], ["N", 0.1667, 0.6667, 0.1245], ["N", 0.3333, 1.0, 0.1245], ["N", 0.1667, 0.1667, 0.1245], ["N", 0.3333, 0.5, 0.1245], ["N", 0.5, 0.8333, 0.1245], ["N", 0.5, 0.3333, 0.1245], ["N", 0.6667, 0.6667, 0.1245], ["N", 0.8333, 1.0, 0.1245], ["N", 0.6667, 0.1667, 0.1245], ["N", 0.8333, 0.5, 0.1245], ["N", 0.0, 0.8333, 0.1245], ["N", 1.0, 0.3333, 0.1245], ["Ga", 0.1667, 0.6667, 0.1662], ["Ga", 0.3333, 1.0, 0.1662], ["Ga", 0.1667, 0.1667, 0.1662], ["Ga", 0.3333, 0.5, 0.1662], ["Ga", 0.5, 0.8333, 0.1662], ["Ga", 0.5, 0.3333, 0.1662], ["Ga", 0.6667, 0.6667, 0.1662], ["Ga", 0.8333, 1.0, 0.1662], ["Ga", 0.6667, 0.1667, 0.1662], ["Ga", 0.8333, 0.5, 0.1662], ["Ga", 0.0, 0.8333, 0.1662], ["Ga", 1.0, 0.3333, 0.1662], ["N", 0.0, 0.5, 0.1799], ["N", 0.1667, 0.8333, 0.1799], ["N", 0.0, 0.0, 0.1799], ["N", 0.1667, 0.3333, 0.1799], ["N", 0.3333, 0.6667, 0.1799], ["N", 0.3333, 0.1667, 0.1799], ["N", 0.5, 0.5, 0.1799], ["N", 0.6667, 0.8333, 0.1799], ["N", 0.5, 0.0, 0.1799], ["N", 0.6667, 0.3333, 0.1799], ["N", 0.8333, 0.6667, 0.1799], ["N", 0.8333, 0.1667, 0.1799], ["Ga", 0.0, 0.5, 0.2217], ["Ga", 0.1667, 0.8333, 0.2217], ["Ga", 0.0, 0.0, 0.2217], ["Ga", 0.1667, 0.3333, 0.2217], ["Ga", 0.3333, 0.6667, 0.2217], ["Ga", 0.3333, 0.1667, 0.2217], ["Ga", 0.5, 0.5, 0.2217], ["Ga", 0.6667, 0.8333, 0.2217], ["Ga", 0.5, 0.0, 0.2217], ["Ga", 0.6667, 0.3333, 0.2217], ["Ga", 0.8333, 0.6667, 0.2217], ["Ga", 0.8333, 0.1667, 0.2217], ["N", 0.1667, 0.6667, 0.2353], ["N", 0.3333, 1.0, 0.2353], ["N", 0.1667, 0.1667, 0.2353], ["N", 0.3333, 0.5, 0.2353], ["N", 0.5, 0.8333, 0.2353], ["N", 0.5, 0.3333, 0.2353], ["N", 0.6667, 0.6667, 0.2353], ["N", 0.8333, 1.0, 0.2353], ["N", 0.6667, 0.1667, 0.2353], ["N", 0.8333, 0.5, 0.2353], ["N", 0.0, 0.8333, 0.2353], ["N", 1.0, 0.3333, 0.2353], ["H", 0.3333, 1.0, 0.2571], ["H", 0.1667, 0.1667, 0.2571], ["H", 0.3333, 0.5, 0.2571], ["H", 0.5, 0.8333, 0.2571], ["H", 0.6667, 0.6667, 0.2571], ["H", 0.6667, 0.1667, 0.2571], ["H", 0.8333, 0.5, 0.2571], ["H", 0.0, 0.8333, 0.2571], ["H", 1.0, 0.3333, 0.2571], ["N", 0.4683, 0.7062, 0.68], ["O", 0.7458, 0.9977, 0.7759], ["O", 0.9006, 0.6385, 0.7425], ["O", 0.4814, 0.8904, 0.7921], ["Si", 0.5833, 0.9116, 0.7645], ["O", 0.9729, 0.5082, 0.7819], ["O", 0.8675, 0.5435, 0.9208], ["O", 0.5031, 0.6473, 0.8724], ["N", 0.0185, 0.0806, 0.7768], ["N", 0.3285, 0.174, 0.9574], ["O", 0.1403, 0.7726, 0.8738], ["Ti", 0.6044, 0.2022, 0.7442], ["Si", 0.2481, 0.9355, 0.8617], ["O", 0.3873, 0.7852, 0.8997], ["Si", 0.9272, 0.5086, 0.7482], ["N", 0.1884, 0.4838, 0.6846], ["Si", 0.1933, 0.0409, 0.9396], ["Ti", 0.3687, 0.4933, 0.6662], ["N", 0.1658, 0.07, 0.6333], ["Si", 0.9266, 0.2966, 0.8778], ["O", 0.9001, 0.3318, 0.6839], ["Si", 0.7825, 0.6867, 0.7412], ["O", 0.5841, 0.2201, 0.7819], ["O", 0.4837, 0.2712, 0.8309], ["Si", 0.6756, 0.8909, 0.9261], ["O", 0.0722, 0.5537, 0.7292], ["O", 0.5604, 0.7234, 0.9234], ["O", 0.0437, 0.5273, 0.6395], ["N", 0.0951, 0.9744, 0.8259], ["O", 0.2773, 0.2353, 0.7995], ["O", 0.6402, 0.5654, 0.7549], ["O", 0.1241, 0.598, 0.9096], ["O", 0.9555, 0.0375, 0.7192], ["O", 0.3229, 0.6616, 0.7286], ["N", 0.6389, 0.0185, 0.9178], ["N", 0.166, 0.1081, 0.9084], ["O", 0.6744, 0.853, 0.635], ["Si", 0.4173, 0.7286, 0.8696], ["Ti", 0.2755, 0.7743, 0.9289], ["O", 0.3306, 0.7339, 0.9609], ["O", 0.5123, 0.4756, 0.9611], ["Ti", 0.3805, 0.3269, 0.7189], ["N", 0.3764, 0.471, 0.7411], ["O", 0.1691, 0.3493, 0.6369], ["Si", 0.9204, 0.8306, 0.8321], ["N", 0.1566, 0.024, 0.8546], ["O", 0.5053, 0.8627, 0.8491], ["O", 0.6734, 0.2754, 0.6378], ["N", 0.2402, 0.7536, 0.6819], ["Ti", 0.1411, 0.8365, 0.8045], ["Ti", 0.8684, 0.8549, 0.9467], ["O", 0.8038, 0.6661, 0.9612], ["O", 0.7173, 0.8795, 0.9615], ["O", 0.2901, 0.2791, 0.6799], ["O", 0.0253, 0.5221, 0.9606], ["Ti", 0.0491, 0.3771, 0.6603], ["Si", 0.062, 0.1538, 0.7425], ["Si", 0.1615, 0.6935, 0.6487], ["Si", 0.9773, 0.4894, 0.9281], ["Si", 0.1216, 0.6148, 0.8731], ["Si", 0.4098, 0.8051, 0.6636], ["Si", 0.5967, 0.244, 0.8157], ["N", 0.5428, 0.9872, 0.6543], ["O", 0.1899, 0.9706, 0.7775], ["N", 0.0302, 0.2161, 0.8763], ["Si", 0.858, 0.9173, 0.6961], ["N", 0.912, 0.329, 0.9139], ["N", 0.2935, 0.8942, 0.8284], ["O", 0.8313, 0.1359, 0.6382], ["O", 0.4866, 0.2552, 0.73], ["Si", 0.203, 0.6204, 0.7047], ["O", 0.0714, 0.3045, 0.7449], ["O", 0.632, 0.2071, 0.6919], ["N", 0.3489, 0.4323, 0.9085], ["O", 0.6204, 0.237, 0.9056], ["N", 0.9864, 0.4663, 0.8586], ["Si", 0.1526, 0.0806, 0.7941], ["Si", 0.2737, 0.1434, 0.6636], ["Si", 0.4633, 0.9352, 0.8234], ["O", 0.9393, 0.8984, 0.6683], ["O", 0.2599, 0.625, 0.8583], ["Si", 0.8535, 0.9416, 0.7808], ["O", 0.7476, 0.3786, 0.8223], ["Ti", 0.7371, 0.2095, 0.9343], ["N", 0.0418, 0.9731, 0.961], ["O", 0.4928, 0.4932, 0.8077], ["N", 0.7919, 0.3554, 0.7353], ["O", 0.2173, 0.1855, 0.7344], ["Ti", 0.3382, 0.3467, 0.9451], ["O", 0.7575, 0.9752, 0.6844], ["O", 0.1951, 0.9993, 0.6825], ["O", 0.8056, 0.1705, 0.9648], ["O", 0.7737, 0.4882, 0.6877], ["O", 0.2017, 0.3545, 0.9631], ["N", 0.7548, 0.7418, 0.7074], ["Ti", 0.227, 0.2798, 0.8838], ["O", 0.8213, 0.8623, 0.8116], ["Ti", 0.6983, 0.5911, 0.6754], ["N", 0.5582, 0.7548, 0.754], ["Ti", 0.4875, 0.5772, 0.7736], ["O", 0.221, 0.904, 0.9357], ["Si", 0.7089, 0.9908, 0.6526], ["O", 0.8521, 0.8279, 0.7595], ["N", 0.955, 0.6997, 0.8212], ["Si", 0.5081, 0.582, 0.9034], ["Ti", 0.7055, 0.503, 0.9381], ["O", 0.6871, 0.3424, 0.9586], ["N", 0.317, 0.73, 0.6333], ["O", 0.4243, 0.1623, 0.6548], ["O", 0.2994, 0.5519, 0.7843], ["Si", 0.7818, 0.3522, 0.6985], ["Si", 0.3936, 0.3449, 0.8222], ["O", 0.5711, 0.0994, 0.8306], ["Ti", 0.5895, 0.0968, 0.8842], ["N", 0.5099, 0.5004, 0.6931], ["Si", 0.0862, 0.9189, 0.6558], ["O", 0.3169, 0.3517, 0.8506], ["O", 0.8871, 0.8493, 0.8641], ["Ti", 0.923, 0.512, 0.821], ["O", 0.7707, 0.1837, 0.8672], ["N", 0.0908, 0.7894, 0.6377], ["O", 0.6282, 0.5386, 0.9074], ["O", 0.4663, 0.5077, 0.6356], ["N", 0.8383, 0.9233, 0.9135], ["O", 0.3898, 0.0181, 0.8795], ["Si", 0.5677, 0.1574, 0.6596], ["O", 0.5675, 0.0186, 0.7428], ["Ti", 0.2167, 0.4887, 0.7518], ["Ti", 0.5124, 0.6602, 0.7157], ["Ti", 0.9939, 0.0236, 0.8846], ["O", 0.7639, 0.632, 0.6398]]}, "structure_after_r2scan": {"lattice_angstrom": [[9.567, 5.524, 0.0], [-9.567, 5.524, 0.0], [0.0, 0.0, 46.867]], "sites_fractional": [["Ga", 0.9976, 0.4998, 0.5982], ["Ga", 0.1527, 0.8257, 0.5984], ["Ga", 0.0136, 0.0114, 0.5984], ["Ga", 0.1669, 0.3375, 0.5976], ["Ga", 0.3321, 0.6713, 0.597], ["Ga", 0.314, 0.1531, 0.5996], ["Ga", 0.4944, 0.4986, 0.5977], ["Ga", 0.6696, 0.8315, 0.5966], ["Ga", 0.497, 0.992, 0.5966], ["Ga", 0.661, 0.3231, 0.6006], ["Ga", 0.8222, 0.6613, 0.6022], ["Ga", 0.83, 0.1604, 0.5989], ["N", 0.1591, 0.6644, 0.5835], ["N", 0.328, 0.9931, 0.5867], ["N", 0.1681, 0.1756, 0.5823], ["N", 0.33, 0.5037, 0.5839], ["N", 0.5029, 0.8332, 0.5834], ["N", 0.4916, 0.3238, 0.5878], ["N", 0.6624, 0.6619, 0.5844], ["N", 0.8406, 0.0008, 0.5849], ["N", 0.663, 0.1592, 0.5847], ["N", 0.827, 0.4957, 0.5874], ["N", 0.9893, 0.8322, 0.5857], ["N", 0.9939, 0.3314, 0.5858], ["Ga", 0.1655, 0.6663, 0.5427], ["Ga", 0.3325, 0.9991, 0.5434], ["Ga", 0.1667, 0.1679, 0.5419], ["Ga", 0.3328, 0.5005, 0.5428], ["Ga", 0.5005, 0.8332, 0.5423], ["Ga", 0.4988, 0.3317, 0.5444], ["Ga", 0.6668, 0.6661, 0.5432], ["Ga", 0.8352, 0.0006, 0.5433], ["Ga", 0.6668, 0.166, 0.5431], ["Ga", 0.8325, 0.5001, 0.5444], ["Ga", 0.9972, 0.8328, 0.5438], ["Ga", 0.9992, 0.3332, 0.5435], ["N", 0.0, 0.5, 0.5296], ["N", 0.1667, 0.8333, 0.5296], ["N", 0.0, 0.0, 0.5296], ["N", 0.1667, 0.3333, 0.5296], ["N", 0.3333, 0.6667, 0.5296], ["N", 0.3333, 0.1667, 0.5296], ["N", 0.5, 0.5, 0.5296], ["N", 0.6667, 0.8333, 0.5296], ["N", 0.5, 0.0, 0.5296], ["N", 0.6667, 0.3333, 0.5296], ["N", 0.8333, 0.6667, 0.5296], ["N", 0.8333, 0.1667, 0.5296], ["Ga", 0.0, 0.5, 0.4878], ["Ga", 0.1667, 0.8333, 0.4878], ["Ga", 0.0, 0.0, 0.4878], ["Ga", 0.1667, 0.3333, 0.4878], ["Ga", 0.3333, 0.6667, 0.4878], ["Ga", 0.3333, 0.1667, 0.4878], ["Ga", 0.5, 0.5, 0.4878], ["Ga", 0.6667, 0.8333, 0.4878], ["Ga", 0.5, 0.0, 0.4878], ["Ga", 0.6667, 0.3333, 0.4878], ["Ga", 0.8333, 0.6667, 0.4878], ["Ga", 0.8333, 0.1667, 0.4878], ["N", 0.1667, 0.6667, 0.4742], ["N", 0.3333, 1.0, 0.4742], ["N", 0.1667, 0.1667, 0.4742], ["N", 0.3333, 0.5, 0.4742], ["N", 0.5, 0.8333, 0.4742], ["N", 0.5, 0.3333, 0.4742], ["N", 0.6667, 0.6667, 0.4742], ["N", 0.8333, 1.0, 0.4742], ["N", 0.6667, 0.1667, 0.4742], ["N", 0.8333, 0.5, 0.4742], ["N", 0.0, 0.8333, 0.4742], ["N", 1.0, 0.3333, 0.4742], ["Ga", 0.1667, 0.6667, 0.4324], ["Ga", 0.3333, 1.0, 0.4324], ["Ga", 0.1667, 0.1667, 0.4324], ["Ga", 0.3333, 0.5, 0.4324], ["Ga", 0.5, 0.8333, 0.4324], ["Ga", 0.5, 0.3333, 0.4324], ["Ga", 0.6667, 0.6667, 0.4324], ["Ga", 0.8333, 1.0, 0.4324], ["Ga", 0.6667, 0.1667, 0.4324], ["Ga", 0.8333, 0.5, 0.4324], ["Ga", 0.0, 0.8333, 0.4324], ["Ga", 1.0, 0.3333, 0.4324], ["N", 0.0, 0.5, 0.4188], ["N", 0.1667, 0.8333, 0.4188], ["N", 0.0, 0.0, 0.4188], ["N", 0.1667, 0.3333, 0.4188], ["N", 0.3333, 0.6667, 0.4188], ["N", 0.3333, 0.1667, 0.4188], ["N", 0.5, 0.5, 0.4188], ["N", 0.6667, 0.8333, 0.4188], ["N", 0.5, 0.0, 0.4188], ["N", 0.6667, 0.3333, 0.4188], ["N", 0.8333, 0.6667, 0.4188], ["N", 0.8333, 0.1667, 0.4188], ["Ga", 0.0, 0.5, 0.377], ["Ga", 0.1667, 0.8333, 0.377], ["Ga", 0.0, 0.0, 0.377], ["Ga", 0.1667, 0.3333, 0.377], ["Ga", 0.3333, 0.6667, 0.377], ["Ga", 0.3333, 0.1667, 0.377], ["Ga", 0.5, 0.5, 0.377], ["Ga", 0.6667, 0.8333, 0.377], ["Ga", 0.5, 0.0, 0.377], ["Ga", 0.6667, 0.3333, 0.377], ["Ga", 0.8333, 0.6667, 0.377], ["Ga", 0.8333, 0.1667, 0.377], ["N", 0.1667, 0.6667, 0.3633], ["N", 0.3333, 1.0, 0.3633], ["N", 0.1667, 0.1667, 0.3633], ["N", 0.3333, 0.5, 0.3633], ["N", 0.5, 0.8333, 0.3633], ["N", 0.5, 0.3333, 0.3633], ["N", 0.6667, 0.6667, 0.3633], ["N", 0.8333, 1.0, 0.3633], ["N", 0.6667, 0.1667, 0.3633], ["N", 0.8333, 0.5, 0.3633], ["N", 0.0, 0.8333, 0.3633], ["N", 1.0, 0.3333, 0.3633], ["H", 0.3333, 1.0, 0.3416], ["H", 0.1667, 0.1667, 0.3416], ["H", 0.3333, 0.5, 0.3416], ["H", 0.5, 0.8333, 0.3416], ["H", 0.6667, 0.6667, 0.3416], ["H", 0.6667, 0.1667, 0.3416], ["H", 0.8333, 0.5, 0.3416], ["H", 0.0, 0.8333, 0.3416], ["H", 1.0, 0.3333, 0.3416], ["Ga", 0.0029, 0.4994, 0.9994], ["Ga", 0.1696, 0.8354, 0.0057], ["Ga", 0.0143, 0.0056, 0.0002], ["Ga", 0.1714, 0.3371, 0.0011], ["Ga", 0.3384, 0.675, 0.9991], ["Ga", 0.3385, 0.1681, 0.9979], ["Ga", 0.5048, 0.5012, 0.0004], ["Ga", 0.6727, 0.8409, 0.0009], ["Ga", 0.5074, 0.0065, 0.9917], ["Ga", 0.6695, 0.3296, 0.9992], ["Ga", 0.8325, 0.6632, 0.002], ["Ga", 0.8368, 0.1678, 0.0024], ["N", 0.1685, 0.667, 0.0137], ["N", 0.3355, 0.0021, 0.013], ["N", 0.1739, 0.1712, 0.0143], ["N", 0.3401, 0.5082, 0.0131], ["N", 0.5056, 0.8376, 0.0125], ["N", 0.5047, 0.3334, 0.0134], ["N", 0.6689, 0.6702, 0.0136], ["N", 0.844, 0.0022, 0.014], ["N", 0.6702, 0.1685, 0.0143], ["N", 0.836, 0.4991, 0.0132], ["N", 0.9992, 0.83, 0.0146], ["N", 0.0056, 0.3371, 0.014], ["Ga", 0.167, 0.6655, 0.0558], ["Ga", 0.3364, 0.0025, 0.0549], ["Ga", 0.1681, 0.1672, 0.0554], ["Ga", 0.3347, 0.5019, 0.055], ["Ga", 0.5006, 0.8352, 0.0543], ["Ga", 0.5006, 0.3326, 0.0549], ["Ga", 0.666, 0.6672, 0.0555], ["Ga", 0.8349, 0.0004, 0.0555], ["Ga", 0.6655, 0.1662, 0.055], ["Ga", 0.8331, 0.4986, 0.0552], ["Ga", 0.9991, 0.8331, 0.0563], ["Ga", 0.0007, 0.3337, 0.0555], ["N", 0.0, 0.5, 0.0691], ["N", 0.1667, 0.8333, 0.0691], ["N", 0.0, 0.0, 0.0691], ["N", 0.1667, 0.3333, 0.0691], ["N", 0.3333, 0.6667, 0.0691], ["N", 0.3333, 0.1667, 0.0691], ["N", 0.5, 0.5, 0.0691], ["N", 0.6667, 0.8333, 0.0691], ["N", 0.5, 0.0, 0.0691], ["N", 0.6667, 0.3333, 0.0691], ["N", 0.8333, 0.6667, 0.0691], ["N", 0.8333, 0.1667, 0.0691], ["Ga", 0.0, 0.5, 0.1108], ["Ga", 0.1667, 0.8333, 0.1108], ["Ga", 0.0, 0.0, 0.1108], ["Ga", 0.1667, 0.3333, 0.1108], ["Ga", 0.3333, 0.6667, 0.1108], ["Ga", 0.3333, 0.1667, 0.1108], ["Ga", 0.5, 0.5, 0.1108], ["Ga", 0.6667, 0.8333, 0.1108], ["Ga", 0.5, 0.0, 0.1108], ["Ga", 0.6667, 0.3333, 0.1108], ["Ga", 0.8333, 0.6667, 0.1108], ["Ga", 0.8333, 0.1667, 0.1108], ["N", 0.1667, 0.6667, 0.1245], ["N", 0.3333, 1.0, 0.1245], ["N", 0.1667, 0.1667, 0.1245], ["N", 0.3333, 0.5, 0.1245], ["N", 0.5, 0.8333, 0.1245], ["N", 0.5, 0.3333, 0.1245], ["N", 0.6667, 0.6667, 0.1245], ["N", 0.8333, 1.0, 0.1245], ["N", 0.6667, 0.1667, 0.1245], ["N", 0.8333, 0.5, 0.1245], ["N", 0.0, 0.8333, 0.1245], ["N", 1.0, 0.3333, 0.1245], ["Ga", 0.1667, 0.6667, 0.1662], ["Ga", 0.3333, 1.0, 0.1662], ["Ga", 0.1667, 0.1667, 0.1662], ["Ga", 0.3333, 0.5, 0.1662], ["Ga", 0.5, 0.8333, 0.1662], ["Ga", 0.5, 0.3333, 0.1662], ["Ga", 0.6667, 0.6667, 0.1662], ["Ga", 0.8333, 1.0, 0.1662], ["Ga", 0.6667, 0.1667, 0.1662], ["Ga", 0.8333, 0.5, 0.1662], ["Ga", 0.0, 0.8333, 0.1662], ["Ga", 1.0, 0.3333, 0.1662], ["N", 0.0, 0.5, 0.1799], ["N", 0.1667, 0.8333, 0.1799], ["N", 0.0, 0.0, 0.1799], ["N", 0.1667, 0.3333, 0.1799], ["N", 0.3333, 0.6667, 0.1799], ["N", 0.3333, 0.1667, 0.1799], ["N", 0.5, 0.5, 0.1799], ["N", 0.6667, 0.8333, 0.1799], ["N", 0.5, 0.0, 0.1799], ["N", 0.6667, 0.3333, 0.1799], ["N", 0.8333, 0.6667, 0.1799], ["N", 0.8333, 0.1667, 0.1799], ["Ga", 0.0, 0.5, 0.2217], ["Ga", 0.1667, 0.8333, 0.2217], ["Ga", 0.0, 0.0, 0.2217], ["Ga", 0.1667, 0.3333, 0.2217], ["Ga", 0.3333, 0.6667, 0.2217], ["Ga", 0.3333, 0.1667, 0.2217], ["Ga", 0.5, 0.5, 0.2217], ["Ga", 0.6667, 0.8333, 0.2217], ["Ga", 0.5, 0.0, 0.2217], ["Ga", 0.6667, 0.3333, 0.2217], ["Ga", 0.8333, 0.6667, 0.2217], ["Ga", 0.8333, 0.1667, 0.2217], ["N", 0.1667, 0.6667, 0.2353], ["N", 0.3333, 1.0, 0.2353], ["N", 0.1667, 0.1667, 0.2353], ["N", 0.3333, 0.5, 0.2353], ["N", 0.5, 0.8333, 0.2353], ["N", 0.5, 0.3333, 0.2353], ["N", 0.6667, 0.6667, 0.2353], ["N", 0.8333, 1.0, 0.2353], ["N", 0.6667, 0.1667, 0.2353], ["N", 0.8333, 0.5, 0.2353], ["N", 0.0, 0.8333, 0.2353], ["N", 1.0, 0.3333, 0.2353], ["H", 0.3333, 1.0, 0.2571], ["H", 0.1667, 0.1667, 0.2571], ["H", 0.3333, 0.5, 0.2571], ["H", 0.5, 0.8333, 0.2571], ["H", 0.6667, 0.6667, 0.2571], ["H", 0.6667, 0.1667, 0.2571], ["H", 0.8333, 0.5, 0.2571], ["H", 0.0, 0.8333, 0.2571], ["H", 1.0, 0.3333, 0.2571], ["N", 0.4685, 0.7001, 0.6805], ["O", 0.7464, 0.9885, 0.7761], ["O", 0.8966, 0.6282, 0.7426], ["O", 0.4801, 0.8819, 0.7919], ["Si", 0.5839, 0.9057, 0.7649], ["O", 0.9748, 0.5012, 0.7819], ["O", 0.8732, 0.5431, 0.9201], ["O", 0.5065, 0.6404, 0.872], ["N", 0.02, 0.0725, 0.7764], ["N", 0.3291, 0.1736, 0.9576], ["O", 0.1444, 0.7685, 0.8741], ["Ti", 0.6033, 0.1951, 0.7452], ["Si", 0.2512, 0.9302, 0.8618], ["O", 0.3943, 0.7803, 0.9], ["Si", 0.9252, 0.4998, 0.7487], ["N", 0.1894, 0.4787, 0.6848], ["Si", 0.1973, 0.0387, 0.9397], ["Ti", 0.3696, 0.4901, 0.6666], ["N", 0.1628, 0.0648, 0.6331], ["Si", 0.9282, 0.291, 0.8783], ["O", 0.8978, 0.3286, 0.6833], ["Si", 0.7817, 0.6795, 0.7408], ["O", 0.5864, 0.2186, 0.7822], ["O", 0.4832, 0.2619, 0.8312], ["Si", 0.6829, 0.883, 0.9258], ["O", 0.0677, 0.5448, 0.7288], ["O", 0.5675, 0.716, 0.9229], ["O", 0.0438, 0.5232, 0.6396], ["N", 0.0982, 0.9685, 0.8255], ["O", 0.2805, 0.2286, 0.7985], ["O", 0.6335, 0.5574, 0.7522], ["O", 0.1276, 0.5936, 0.9098], ["O", 0.9547, 0.0307, 0.7189], ["O", 0.3191, 0.6532, 0.7293], ["N", 0.6526, 0.0137, 0.9164], ["N", 0.1693, 0.1037, 0.9079], ["O", 0.6738, 0.8487, 0.6349], ["Si", 0.4206, 0.7222, 0.8699], ["Ti", 0.282, 0.7731, 0.9295], ["O", 0.3238, 0.7155, 0.9603], ["O", 0.5134, 0.4747, 0.9611], ["Ti", 0.3816, 0.3206, 0.719], ["N", 0.375, 0.4647, 0.7409], ["O", 0.1643, 0.3426, 0.6367], ["Si", 0.9246, 0.8234, 0.8322], ["N", 0.1595, 0.0187, 0.8547], ["O", 0.5074, 0.8528, 0.8483], ["O", 0.6717, 0.271, 0.6374], ["N", 0.2388, 0.7462, 0.6822], ["Ti", 0.1459, 0.8278, 0.8036], ["Ti", 0.874, 0.8489, 0.9476], ["O", 0.807, 0.6601, 0.9615], ["O", 0.7226, 0.8747, 0.9612], ["O", 0.292, 0.2747, 0.6794], ["O", 0.0225, 0.5163, 0.9608], ["Ti", 0.0493, 0.3724, 0.6609], ["Si", 0.0621, 0.1457, 0.7424], ["Si", 0.1614, 0.6891, 0.649], ["Si", 0.9794, 0.4848, 0.9281], ["Si", 0.1257, 0.6111, 0.8737], ["Si", 0.4089, 0.7984, 0.6644], ["Si", 0.5992, 0.2375, 0.8164], ["N", 0.542, 0.9821, 0.6544], ["O", 0.1919, 0.9634, 0.7771], ["N", 0.0323, 0.2093, 0.877], ["Si", 0.8566, 0.9105, 0.6961], ["N", 0.9118, 0.3246, 0.9138], ["N", 0.2954, 0.8884, 0.8281], ["O", 0.8283, 0.1304, 0.6381], ["O", 0.4851, 0.2465, 0.7299], ["Si", 0.2, 0.6139, 0.7054], ["O", 0.0709, 0.2966, 0.7444], ["O", 0.6294, 0.203, 0.6913], ["N", 0.3511, 0.4257, 0.908], ["O", 0.6222, 0.2261, 0.9062], ["N", 0.9906, 0.4628, 0.8585], ["Si", 0.1546, 0.073, 0.7939], ["Si", 0.2731, 0.1388, 0.6632], ["Si", 0.4643, 0.9273, 0.8235], ["O", 0.9391, 0.8935, 0.6682], ["O", 0.2629, 0.6201, 0.8587], ["Si", 0.8552, 0.9335, 0.781], ["O", 0.7496, 0.3719, 0.8232], ["Ti", 0.738, 0.1963, 0.9356], ["N", 0.0463, 0.9708, 0.9611], ["O", 0.4964, 0.4832, 0.8069], ["N", 0.79, 0.3469, 0.7353], ["O", 0.2168, 0.1784, 0.7335], ["Ti", 0.3409, 0.3458, 0.9456], ["O", 0.7568, 0.969, 0.6843], ["O", 0.1965, 0.9947, 0.682], ["O", 0.8259, 0.1712, 0.9641], ["O", 0.7722, 0.4829, 0.6879], ["O", 0.2038, 0.3538, 0.963], ["N", 0.7559, 0.736, 0.7071], ["Ti", 0.2303, 0.2748, 0.8837], ["O", 0.8248, 0.8534, 0.8114], ["Ti", 0.6965, 0.5856, 0.6758], ["N", 0.5566, 0.7475, 0.7539], ["Ti", 0.4858, 0.5675, 0.7738], ["O", 0.2206, 0.8995, 0.936], ["Si", 0.7072, 0.9855, 0.6528], ["O", 0.85, 0.8194, 0.7591], ["N", 0.9627, 0.6944, 0.8215], ["Si", 0.5123, 0.5743, 0.903], ["Ti", 0.7114, 0.498, 0.938], ["O", 0.6933, 0.3429, 0.9587], ["N", 0.3175, 0.7255, 0.6337], ["O", 0.4223, 0.156, 0.6533], ["O", 0.2995, 0.5415, 0.7846], ["Si", 0.7789, 0.3462, 0.6987], ["Si", 0.3939, 0.3356, 0.822], ["O", 0.575, 0.0915, 0.8297], ["Ti", 0.5962, 0.091, 0.8844], ["N", 0.5097, 0.4941, 0.693], ["Si", 0.0854, 0.9142, 0.6558], ["O", 0.3164, 0.3469, 0.8496], ["O", 0.8895, 0.8422, 0.8639], ["Ti", 0.9256, 0.505, 0.822], ["O", 0.7742, 0.1818, 0.8661], ["N", 0.0914, 0.7855, 0.6377], ["O", 0.6283, 0.5263, 0.9068], ["O", 0.464, 0.5028, 0.6356], ["N", 0.8465, 0.9149, 0.9138], ["O", 0.395, 0.0114, 0.8789], ["Si", 0.5665, 0.1525, 0.6592], ["O", 0.5691, 0.0126, 0.743], ["Ti", 0.2153, 0.48, 0.7521], ["Ti", 0.5121, 0.6538, 0.7169], ["Ti", 0.9961, 0.0159, 0.8849], ["O", 0.7607, 0.6258, 0.6397]]}, "definitions": "The barrier for holes is the channel's valence edge less the insulator's, and that for electrons is the insulator's conduction edge less the channel's. By our own rule, the glass's valence edge passes over one filled level for every 20 anions, which in oxides usually puts it 0.2 to 0.7 eV under the highest, and with nitrogen can put it further. Its conduction edge passes over up to as many empty levels that are spread over fewer than ten atoms.", "run_times": ["r²SCAN and HSE06 on the channel's crystal (4 atoms): 11 s on 16 vCPUs (Intel Xeon).", "melt, quench and vibrations of the glass with PET-MAD, 6 runs (115 atoms): 2,251 to 2,947 s each on 4 vCPUs (AMD EPYC).", "r²SCAN relaxation of the glass in the DFT code, 6 runs (115 atoms): 205 to 795 s each on 16 vCPUs (AMD EPYC, Intel Xeon).", "levels of the glass in the DFT code, once with HSE06 and twice with dielectric-dependent PBE0, 6 runs (115 atoms): 289 to 1,061 s each on 16 vCPUs (AMD EPYC, Intel Xeon).", "melt and quench of the insulator on the channel with PET-MAD, 10 runs (299 atoms): 1,010 to 1,672 s each on 16 vCPUs (AMD EPYC, Intel Xeon).", "r²SCAN relaxation of the stack in the DFT code, 10 runs (389 atoms): 369 to 965 s each on 16 vCPUs (AMD EPYC, Intel Xeon)."]}